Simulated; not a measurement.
{"formula": "IrTe2Br", "space_group": "R3m", "property": "Bader charges", "method": {"name": "r²SCAN+rVV10, with Bader's analysis of the density", "program": "our DFT code", "known_error": "In our tests on over 100 crystals, our DFT code's and VASP's mean charges of an element differed by 0.01 e in the median, and by about 0.3 e at most, in perchlorates, where our DFT code's match a calculation with all the electrons."}, "notes": ["Sites are numbered by element in the order of the structure's list, and are given only where an element's atoms differ by 0.05 e or more.", "A Bader charge is not an oxidation state: in a salt it's usually smaller, and in an alloy it also counts how the atoms share the space.", "Our own script averages the atoms' charges, and gives any maximum of the density on a bond between two like atoms of a non-metal or metalloid to those atoms.", "The values leave out spin–orbit coupling.", "The remaining notes are on the crystal's structure and ground state.", "With spin–orbit coupling a gap in r²SCAN+rVV10 is usually too narrow, so it needn't be nearer the real one than the gap without."], "caution": "The crystal's structure or ground state is in some doubt; see the notes after the results.", "structure": {"cell": {"a": 4.047, "c": 25.464}, "sites": [["Ir", "3a", 0, 0, 0], ["Te", "3a", 0, 0, 0.3767], ["Te", "3a", 0, 0, 0.611], ["Br", "3a", 0, 0, 0.4771]], "relaxed_in": "r²SCAN+rVV10", "starting_structure": "a calculated one from the Alexandria database"}, "values": {"mean_charges_e": {"Ir": -0.38, "Te": 0.36, "Br": -0.35}, "charges_of_unlike_sites_e": {"Te1": 0.6, "Te2": 0.13}, "mean_basin_volumes_Å3": {"Ir": 21.1, "Te": 29.4, "Br": 40.0}}, "ground_state": {"method": "r²SCAN+rVV10", "program": "our DFT code", "energy_above_hull_meV_per_atom": 81, "magnetic_order": "none"}, "notes_on_the_results": {"notes": ["The remaining notes are on the crystal's structure and ground state.", "In r²SCAN+rVV10, a gap as narrow as this crystal's is often half the real one, or less."]}, "run_times": {"this_property": ["Our DFT code, r²SCAN+rVV10 single point with Bader charges (4 atoms, 392 k-points): 77 s on 4 vCPUs (Intel Xeon)."]}}